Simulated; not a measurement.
{"formula": "MnBPO4(OH)2", "space_group": "P3_121", "property": "relaxed structure and formation energy", "method": {"name": "r²SCAN+U (U = 1.7 eV on Mn)", "program": "dft", "known_error": "On oxides and halides with a U in our tests, it missed measured formation enthalpies by 0.03 eV per atom and volumes by 1% on average. Its competing phases and elements may have used any of our builds. Put on one zero, their energies agreed within 0.13 meV per atom in nine of ten, but about one magnetic run in fifty ended in another state."}, "notes": ["A learned potential took the relaxation's first steps, and DFT finished it. No distortion of lower symmetry was looked for, except any that an order of spins or orbitals brings, so the crystal may be unstable against one.", "The hull is built from a list of measured and predicted phases of these elements, in the same method. Most of those were relaxed by a learned potential and then loosely by DFT, which in a few left the potential's cell as it was.", "The energies of the metals with a U, and of O₂, F₂ and Cl₂, each have a shift that is fitted to measured formation enthalpies.", "A label such as Mn1 counts that element's sites, in the structure's order.", "Our list of phases has no other structure of this formula, so none was compared.", "In our tests on oxides of divalent Mn or Ni, the gap in r²SCAN with a U was mostly too narrow, by up to 1.8 eV.", "r²SCAN+U can choose the wrong magnetic order, or give one to a crystal that really has none."], "caution": "Some of these results are doubtful; see the notes after them.", "values": {"formation_energy_eV_per_atom": -2.149, "energy_above_hull_meV_per_atom": 0, "band_gap_eV": 4.75, "gap_is_direct": false, "least_direct_gap_eV": 4.89, "density_g_per_cm3": 3.03, "volume_Å3_per_atom": 9.7, "magnetic_order": "ferrimagnetic", "kind_of_order_is_decided_in_this_method": false, "net_moment_μB_per_formula_unit": 0.0, "dimensions_of_bonding": 3, "is_polar": false, "nearest_neighbours_Å": {"H–O": 0.97, "B–O": 1.45, "P–O": 1.52, "Mn–O": 2.15}, "neighbours": {"Mn1 and Mn2": "6 O at 2.15 to 2.23 Å", "H1": "1 O at 0.97 Å, facing 1 O at 2.03 Å (O–H···O 160°)", "H2": "1 O at 0.97 Å, facing 1 O at 1.82 Å (O–H···O 149°)", "B": "4 O (1 at 1.45, 2 at 1.46 and 1 at 1.49 Å)", "P": "4 O at 1.52 to 1.56 Å", "O1 and O3": "1 P at 1.52 to 1.53 Å and 2 Mn at 2.19 to 2.23 Å", "O2 and O6": "1 B at 1.46 to 1.49 Å and 1 P at 1.55 to 1.56 Å (B–O–P 129 to 133°)", "O4 and O5": "1 H at 0.97 Å, 1 B at 1.45 to 1.46 Å and 1 Mn at 2.15 to 2.22 Å (B–O–Mn 128 to 130°)"}, "shortest_distances_of_other_pairs_Å": {"Mn–Mn": 3.32}, "lowest_mixture_of_other_formulas": [{"formula": "Mn2P2O7", "space_group": "C2/m", "share_of_atoms": 0.483, "formation_energy_eV_per_atom": -2.459}, {"formula": "H3BO3", "space_group": "P3_2", "share_of_atoms": 0.351, "formation_energy_eV_per_atom": -1.673, "structure_is_from": "the Materials Project"}, {"formula": "MnB12O14(OH)10", "space_group": "P2_1/c", "share_of_atoms": 0.147, "formation_energy_eV_per_atom": -2.158}, {"formula": "BPO4", "space_group": "I-4", "share_of_atoms": 0.019, "formation_energy_eV_per_atom": -2.579, "structure_is_from": "the Materials Project"}], "energy_above_that_mixture_meV_per_atom": -9}, "structure": {"cell": {"a": 7.559, "c": 12.937}, "sites": [["Mn", "3a", 0.1229, 0, "1/3"], ["Mn", "3b", 0.2558, 0, "5/6"], ["H", "6c", 0.0241, 0.6262, 0.267], ["H", "6c", 0.2851, 0.5995, 0.0709], ["B", "6c", 0.2404, 0.5483, 0.5379], ["P", "6c", 0.0881, 0.3334, 0.9014], ["O", "6c", 0.0137, 0.2248, 0.3343], ["O", "6c", 0.0453, 0.4571, 0.4827], ["O", "6c", 0.0773, 0.8658, 0.4899], ["O", "6c", 0.1544, 0.7508, 0.275], ["O", "6c", 0.2087, 0.5852, 0.1341], ["O", "6c", 0.2453, 0.7145, 0.6025]], "relaxed_in": "r²SCAN+U (U = 1.7 eV on Mn)", "before_relaxation": {"source": "a calculated one from the Materials Cloud three-dimensional crystals database, as copied in the data set Massive Atomic Diversity", "space_group": "P3_121", "cell": {"a": 7.519, "c": 12.847}, "sites": [["Mn", "3a", 0.1227, 0, "1/3"], ["Mn", "3b", 0.2572, 0, "5/6"], ["H", "6c", 0.0128, 0.6228, 0.2615], ["H", "6c", 0.279, 0.5983, 0.0653], ["B", "6c", 0.2405, 0.5434, 0.5369], ["P", "6c", 0.092, 0.3351, 0.9019], ["O", "6c", 0.0103, 0.2212, 0.3322], ["O", "6c", 0.0438, 0.4573, 0.4825], ["O", "6c", 0.073, 0.8595, 0.4889], ["O", "6c", 0.1459, 0.7504, 0.2726], ["O", "6c", 0.2035, 0.5857, 0.1311], ["O", "6c", 0.248, 0.7103, 0.6042]]}}, "notes_on_the_results": {"notes": ["Through its 6 O, each Mn shares edges with 2 Mn, and corners with 2 B and 4 P. Through its 4 O, B shares corners with 2 Mn and 2 P. Through its 4 O, P shares corners with 4 Mn and 2 B.", "The formation energy is relative to Mn's fitted energy, H₂ molecules, α-rhombohedral B, black P (measured enthalpies usually start from red P or else from white P, which lies higher) and O₂'s fitted energy.", "The relaxed crystal is itself among the listed phases, one from the Materials Project, and the Materials Project or the COD lists a sample in its space group.", "The magnetic order is undecided, since the lowest states are too close to rank with confidence. Its opposed Mn moments are equal, as in an antiferromagnet, and it counts as ferrimagnetic only because no symmetry relates their sites.", "Occupations of the d shells' natural orbitals, out of 1 for each spin, with U = 1.7 eV on Mn: Mn1, majority 1.00 × 3, 0.99 × 2 and minority 0.08, 0.07, 0.03, 0.02 × 2; Mn2, majority 1.00 × 3, 0.99 × 2 and minority 0.07 × 2, 0.02 × 3.", "The band gap runs from the top of the valence bands at H in the spin of the positive moments to the bottom of the conduction bands at Γ in the other. The least direct gap within one spin lies at Γ."]}, "run_times": {"relaxation_and_ground_state": ["The learned potential PET-OMat, first guess at the structure, which DFT may not use (66 atoms): 14 s on 4 vCPUs (AMD EPYC).", "r²SCAN+U single point, 21 runs (spin-polarised): from 12 s (66 atoms, 18 k-points, light settings) to 1.9 min (132 atoms, 36 k-points) on 16 vCPUs (AMD EPYC), summing to 10 min.", "r²SCAN+U relaxation (66 atoms, 18 k-points, spin-polarised, 6 steps): 33 s on 16 vCPUs (AMD EPYC).", "r²SCAN+U single point with band energies, 2 runs (66 atoms, 72 k-points, spin-polarised): 44 s (bands at 8 k-points) and 55 s (bands at 25 k-points) on 16 vCPUs (AMD EPYC).", "Together these used 3.4 vCPU-hours."]}}